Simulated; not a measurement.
{"formula": "HfTaN", "space_group": "P3m1", "property": "electric field gradients and quadrupole couplings", "method": {"name": "r²SCAN", "program": "dft", "known_error": "In our tests on 74 crystals, 83 quadrupole couplings of various elements lay typically 10% from the measured ones, and within 25% four times in five, though small ones can be far off."}, "notes": ["The gradients are for atoms at rest. Vzz is the tensor's principal value of largest size. A coupling is the size of eQVzz/h, for the isotope's tabulated quadrupole moment Q (Stone, IAEA, INDC(NDS)-0833, 2021).", "Spin–orbit coupling is left out, which can move the gradients at and beside Hf and Ta. In our tests it moved some heavy elements' by next to nothing, and Bi's in Bi₂Se₃ by over half."], "caution": "Some of these results are doubtful; see the notes after them.", "structure": {"cell": {"a": 3.139, "c": 5.014}, "sites": [["Hf", "1a", 0, 0, 0], ["Ta", "1b", "1/3", "2/3", 0.4901], ["N", "1c", "2/3", "1/3", 0.7397]], "relaxed_in": "r²SCAN", "starting_structure": "a calculated one from the Alexandria database"}, "values": {"sites": {"Hf": {"Vzz_1e21_V_per_m2": -4.29, "asymmetry": 0.0, "isotope": "177Hf", "quadrupole_coupling_size_MHz": 350, "highest_NQR_line_MHz": 74.9}, "Ta": {"Vzz_1e21_V_per_m2": -9.81, "asymmetry": 0.0, "isotope": "181Ta", "quadrupole_coupling_size_MHz": 752, "highest_NQR_line_MHz": 161}, "N": {"Vzz_1e21_V_per_m2": -0.43, "asymmetry": 0.0, "Vzz_axis": "along c", "isotope": "14N", "quadrupole_coupling_size_MHz": 0.214, "highest_NQR_line_MHz": 0.161}}}, "ground_state": {"method": "r²SCAN", "program": "dft", "energy_above_hull_meV_per_atom": 78, "magnetic_order": "none"}, "notes_on_the_results": {"notes": ["By Löwdin's projections, N's p orbital along the axis of Vzz holds 1.40 electrons, and the two across it 1.40 each on average. These counts move charge from anions to cations, so they compare only between sites with like neighbours, and to about 0.03 electron. In our tests an imbalance of under 0.2 electron followed the gradient poorly.", "At Hf and Ta, a coarser mesh of k-points may change the gradient by up to a quarter, or by 0.04 × 10²¹ V/m² where it is small.", "The remaining notes are on the crystal's structure and ground state.", "Another structure of this formula, one from Alexandria in space group P4/nmm, lies 31 meV per atom below the crystal."]}, "run_times": {"this_property": ["r²SCAN single point with electric field gradients (3 atoms, 28,512 k-points): 23 s on 16 vCPUs (AMD EPYC).", "r²SCAN single point with electric field gradients (3 atoms, 10,800 k-points): 38 s on 4 vCPUs (AMD EPYC).", "r²SCAN single point (3 atoms, 5,616 k-points): 23 s on 4 vCPUs (AMD EPYC).", "Together these used 10 vCPU-minutes."]}}